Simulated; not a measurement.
{"material": "amorphous Zr₃₉La₂₂Si₂₀Y₁₉ oxide", "nominal_atomic_percent": {"La": 7.87, "O": 64.22, "Si": 7.16, "Y": 6.8, "Zr": 13.95}, "how_its_cells_were_made": "The learned potential PET-MAD-S 1.6 cooled 6 melts of about 100 atoms (starting temperature 3600 to 4400 K) at 80 to 98 K/ps, with its pressure corrected to DFT's, to 45% of their starting temperature, and then to 300 K in a few ps. VASP, in r²SCAN+rVV10 without spin, then relaxed each glass's atoms and volume at 0 K. Springs kept the hot anions from pairing. So fast a quench leaves more disorder than a real glass has, and the composition may really crystallise or unmix.", "cell": "Number 1 of 6. One cell's values scatter about the glass's.", "atoms_in_the_cell": {"La": 8, "O": 63, "Si": 7, "Y": 6, "Zr": 14}, "structure": {"method": "A learned potential's quench, last relaxed in r²SCAN+rVV10 by our DFT code.", "cubic_cell_side_angstrom": 11.146, "positions_angstrom": {"La": [[0.35, 8.46, 1.67], [6.16, 5.3, 10.85], [11.05, 10.34, 9.55], [9.82, 7.1, 8.04], [4.24, 0.37, 8.79], [9.73, 2.3, 7.66], [4.13, 8.28, 1.11], [6.2, 4.88, 3.5]], "O": [[7.85, 4.0, 1.15], [8.84, 0.57, 6.07], [0.61, 1.48, 1.7], [4.01, 6.18, 0.1], [2.4, 4.96, 7.53], [8.26, 6.42, 10.07], [6.52, 6.76, 1.78], [7.27, 8.08, 7.58], [0.26, 6.47, 5.4], [10.17, 1.61, 9.94], [5.27, 3.15, 8.88], [9.69, 6.51, 1.26], [6.67, 9.76, 5.63], [9.73, 2.27, 3.24], [1.14, 2.78, 8.41], [2.59, 10.87, 7.46], [8.33, 8.53, 0.75], [3.07, 3.4, 3.2], [8.73, 10.3, 9.09], [8.79, 3.36, 5.88], [8.4, 0.7, 0.84], [4.88, 4.29, 5.6], [5.26, 5.9, 8.47], [6.88, 1.35, 7.64], [7.93, 3.32, 9.24], [0.41, 2.83, 5.72], [10.74, 10.35, 0.64], [10.76, 4.78, 7.53], [3.85, 1.7, 1.35], [1.63, 9.69, 5.37], [1.22, 6.11, 1.78], [3.59, 2.28, 6.91], [8.59, 5.06, 3.75], [3.76, 8.72, 8.41], [10.29, 3.48, 0.59], [2.32, 0.71, 10.53], [8.74, 6.22, 6.15], [4.64, 0.2, 4.01], [7.83, 8.36, 3.51], [3.29, 7.43, 5.74], [2.5, 3.83, 0.61], [0.06, 4.58, 3.52], [4.05, 6.31, 3.47], [9.2, 8.98, 6.4], [5.9, 6.93, 5.14], [2.01, 8.0, 0.06], [5.06, 4.04, 1.55], [5.92, 8.12, 10.55], [0.55, 8.59, 7.89], [2.21, 1.05, 4.68], [6.07, 10.13, 8.68], [0.93, 4.98, 9.76], [10.34, 7.98, 10.3], [6.66, 1.41, 10.26], [4.58, 8.87, 3.88], [10.8, 10.26, 3.39], [4.56, 10.67, 11.1], [6.41, 2.52, 4.13], [2.73, 10.49, 1.79], [0.06, 0.43, 7.3], [6.31, 9.48, 1.81], [8.04, 0.15, 3.47], [2.12, 8.34, 3.15]], "Si": [[3.64, 3.3, 1.65], [7.29, 8.16, 1.99], [6.66, 2.32, 8.91], [3.32, 0.34, 0.64], [1.05, 4.42, 8.23], [9.12, 7.29, 11.09], [4.45, 7.39, 4.6]], "Y": [[1.82, 6.21, 3.9], [0.93, 2.56, 3.54], [0.88, 2.52, 10.85], [4.3, 2.25, 4.76], [7.0, 10.37, 10.8], [10.62, 10.27, 5.56]], "Zr": [[8.59, 2.46, 11.07], [2.3, 8.8, 7.06], [8.25, 1.93, 4.57], [5.56, 7.94, 8.66], [1.68, 1.5, 6.68], [9.63, 4.67, 2.07], [6.35, 10.33, 3.76], [2.06, 5.96, 0.04], [4.33, 4.37, 7.44], [10.14, 4.91, 5.32], [7.7, 7.78, 5.56], [10.04, 0.41, 2.08], [7.68, 10.39, 7.39], [2.82, 10.19, 3.83]]}}, "density": {"method": "The volume that VASP's r²SCAN+rVV10 gave after the learned potential's quench.", "known_error": "It was 4% from the measured density (root mean square) in 45 oxide glasses and dense films.", "g_per_cm3": 4.95}, "thermal_conductivity": {"method": "Calculated by the harmonic theory of Allen and Feldman, in r²SCAN+rVV10 without spin, by our plane-wave PAW DFT code. That relaxed the cell's atoms again at its volume, to 0.003 eV/Å, and found its force constants by perturbation theory, at 500 eV and Γ. They were interpolated to 4×4×4 wavevectors, with the long-ranged forces of the Born charges. A mode's diffusivity sums its couplings to the others by the heat flux, and we gave that sum's delta function a Gaussian's standard deviation of 1.1 meV, which is four spacings of the lower half of the modes. The modes have Bose–Einstein statistics, and the structure is frozen at every temperature. Anharmonicity, the long free paths of sound waves, any electrons' heat and a film's interfaces are left out.", "known_error": "It usually reads low, and it failed its check on films. For about 55 bulk oxide glasses at room temperature, it gave a median 0.8 of the measured value, and 0.65 to 1.1 for eight in ten. About a quarter of those were measured as diffusivities, which we multiplied by our own heat capacities. For 19 oxide and nitride films the median was 0.8 too, but that range was 0.5 to 1.6, and it predicted the changes between one laboratory's films no better than assuming none. In–Zn and In–Ga–Zn oxides read 0.45 to 0.75, and no oxide of Hf or Zr could be checked. Other temperatures are nearly unchecked, and the cold values can be much lower still, as Si₃N₄'s was at 100 K.", "cautions": ["Some of these results are doubtful; see the notes after them."], "at_300_k_w_per_m_k": 0.777, "along_x_y_and_z_at_300_k_w_per_m_k": [0.777, 0.767, 0.788], "by_temperature_w_per_m_k": {"100 K": 0.419, "150 K": 0.562, "200 K": 0.661, "250 K": 0.729, "300 K": 0.777, "400 K": 0.837, "500 K": 0.87, "600 K": 0.89}, "notes_on_the_results": {"cautions": ["In this cell, some interpolated modes away from Γ are imaginary, and are left out."]}}, "dielectric_response": {"method": "Perturbation theory in r²SCAN+rVV10 by our DFT code, on a shifted 2×2×2 mesh, with the ions' part from the harmonic modes at Γ. One soft mode can dominate that part in a cell.", "known_error": "These weren't themselves checked against measurements. In 356 oxide cells both constants were a median 2% above those of a method in VASP, whose static constant erred by about 25% against measured oxides. That one was 1.6 to 1.8 times too high for five of nine films with much La or Zr, and only 0.4 to 0.6 of the four highest measured constants, those of Nb₂O₅, SrTa₂O₆, LaLuO₃ and a bismuth borate.", "electronic_dielectric_constant": 3.82, "static_dielectric_constant": 16.4, "mean_born_charges_e": {"La": 4.17, "O": -2.32, "Si": 3.3, "Y": 3.78, "Zr": 4.78}}, "run_times": ["r²SCAN+rVV10 relaxation, perturbation theory with a field and Allen–Feldman sums in our DFT code (98 atoms): 709 s on 16 vCPUs (AMD EPYC)."]}